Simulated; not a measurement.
{"conductor": "Ag (fcc)", "boundary": "Σ15 (5-12)[11-2] symmetric tilt boundary", "disorientation_deg": 48.2, "series": ["The resistance of grain boundaries in Ag (fcc): symmetric tilt about [11-2]", "The resistance of the Σ15 (5-12)[11-2] symmetric tilt boundary in cubic conductors"], "method": "Landauer transmission at zero bias between two semi-infinite perfect crystals, from plane-wave PAW DFT in our DFT code, in r²SCAN, PBEsol and LAK (the meta-GGA of Lebeda, Aschebrock and Kümmel), all on one structure. The junction's potential comes from a slab of 129 atoms, with about 15 Å or more of each crystal, k-points that span 38 Å or more, a Gaussian smearing of 0.1 eV and no search for lower electronic states. Each crystal's potential comes from a bulk run of its own. The plane waves fade out smoothly around 420 eV in r²SCAN, 330 eV in PBEsol and 570 eV in LAK. The conductance per area, G, is averaged over the electrons' energies at 300 K, with the atoms at rest, and is summed over 2,475 inequivalent k-points in r²SCAN, which the program refined. With G₁ and G₂ the perfect crystals' ballistic conductances, the specific resistance is 1/G − (1/G₁ + 1/G₂)/2, a formula that takes the arriving electrons' directions to be randomised. 1 fΩ m² is 10⁻¹⁵ Ω m². In r²SCAN, PBEsol and LAK we left out the program's second self-consistent run, at 300 K and on refined k-points.", "structure_found_by": "The clean boundary is flat, ordered and at 0 K. 1,386 trials on interatomic potentials, ranked by the learned potential PET-MAD, proposed its forms. r²SCAN relaxed the best in a periodic bicrystal, whose boundaries are about 13 Å apart, and this is the lowest that ended soundly, or the simplest that ties with it. It was then set between two perfect crystals at r²SCAN's lattice, which were held at the offset of that bicrystal's grains, and r²SCAN relaxed the 19 Å between them again, in a slab with about 7 Å or more of each.", "tests": "On 15 ordered grain boundaries in 11 conductors, 25 Å of each crystal in the slab changed the resistance by at most 0.5%. Relaxing a region about 10 Å thicker around each of those boundaries changed its resistance by at most 2%. As a second code, SIESTA with TBtrans repeated 200 of our smaller ordered boundaries in PBEsol, on the same structures and by the same formula. Of those, 95 had a guest, and 183 were drawn at random. It gave no result on 2 more. Our DFT code's whole resistance differed from SIESTA's by a median 1.3%, and by at most 20%.", "lab_check": "This method missed its lab check. As a share of what measured polycrystals show for each boundary crossed, which is itself uncertain by up to twofold, the median resistance of clean coincidence boundaries was about 90% in Al, 20% in Cu and 20% in Ni. Against less certain measurements it was about 50% in Au and 80% in Mo. Aluminium's coherent twin resisted 9 times as much as in its one measurement, in each of two programs. Earlier studies by this method missed too, as real boundaries in bulk metals resisted more than the calculated ones.", "results": {"r²SCAN": {"specific_resistance_fOhm_m2": 0.124, "conductance_per_fOhm_m2": 0.7929, "perfect_crystal's_ballistic_conductance_per_fOhm_m2": 0.88, "percent_of_channels_reflected": 9.85, "program's_estimate_of_the_k_sum's_error_in_the_conductance_percent": 0.2}, "PBEsol": {"specific_resistance_fOhm_m2": 0.132, "conductance_per_fOhm_m2": 0.7859, "perfect_crystal's_ballistic_conductance_per_fOhm_m2": 0.877, "percent_of_channels_reflected": 10.4, "program's_estimate_of_the_k_sum's_error_in_the_conductance_percent": 0.2}, "LAK": {"specific_resistance_fOhm_m2": 0.121, "conductance_per_fOhm_m2": 0.7944, "perfect_crystal's_ballistic_conductance_per_fOhm_m2": 0.879, "percent_of_channels_reflected": 9.59, "program's_estimate_of_the_k_sum's_error_in_the_conductance_percent": 0.2}}, "range_across_methods_as_percent_of_their_mean": 9.1, "resistivity_that_one_such_boundary_across_a_line_every_10_nm_would_add_uOhm_cm": {"r²SCAN": 1.24, "PBEsol": 1.32, "LAK": 1.21}, "copper_calculated_likewise": {"boundary": "Σ15 (5-12)[11-2] symmetric tilt boundary", "specific_resistance_fOhm_m2": {"r²SCAN": 0.128, "PBEsol": 0.127, "LAK": 0.132}, "this_boundary's_over_that": {"r²SCAN": 0.97, "PBEsol": 1.0, "LAK": 0.92}}, "the_boundary": {"about": "In r²SCAN, for the clean boundary in the periodic bicrystal. A bond joins atoms within 3.5 Å. An atom is disturbed if its neighbours lie, as a root mean square, over a tenth of the shortest bond from their places in either grain.", "lattice_constants_A": [4.105, 4.105, 4.105], "energy_J_m2": 0.542, "excess_volume_A3_per_A2": 0.35, "repeat's_area_A2": 46.1, "the_boundary's_plane_is": "a mirror", "disturbed_atoms_per_nm2": 23.8, "net_bonds_missing_per_nm2": 10.8, "shortest_distances_A": {"bicrystal": {"Ag–Ag": 2.59}, "bulk": {"Ag–Ag": 2.9}}}, "its_electrons": {"method": "r²SCAN", "percent_reflected_at_0.15_eV_below_the_Fermi_level_at_it_and_0.15_eV_above": [9.0, 9.8, 11], "least_and_most_Bader_charge_e": {"between_the_crystals": {"Ag": [-0.03, 0.04]}, "in_the_lower_crystal": {"Ag": 0.0}}}, "structure": {"repeat_in_the_plane_A": [[5.0276, 0.0, 0.0], [0.0, 9.1792, 0.0]], "lower_crystal": {"fills_the_heights_below_A": 3.358, "vectors_A": [[-5.0276, 0.0, 0.0], [0.0, -9.1792, 0.0], [-0.8379, 2.7538, 0.3747]], "atoms_A": [["Ag", 2.933, 3.213, 6.169]]}, "atoms_between_A": [["Ag", 3.768, 2.298, 3.541], ["Ag", 2.928, 5.052, 3.912], ["Ag", 2.096, 7.8, 4.289], ["Ag", 1.252, 1.382, 4.658], ["Ag", 0.398, 4.14, 5.042], ["Ag", 4.606, 6.884, 5.437], ["Ag", 3.766, 0.464, 5.787], ["Ag", 2.901, 3.216, 6.16], ["Ag", 2.094, 5.949, 6.526], ["Ag", 1.268, 8.739, 6.893], ["Ag", 0.379, 2.315, 7.273], ["Ag", 4.566, 5.016, 7.693], ["Ag", 3.796, 7.834, 8.055], ["Ag", 2.918, 1.416, 8.41], ["Ag", 2.022, 4.066, 8.823], ["Ag", 1.296, 6.872, 9.047], ["Ag", 0.431, 0.587, 9.495], ["Ag", 4.492, 3.149, 10.101], ["Ag", 3.722, 5.92, 10.245], ["Ag", 2.939, 8.89, 10.662], ["Ag", 1.977, 2.284, 11.286], ["Ag", 1.199, 5.048, 11.343], ["Ag", 0.392, 7.849, 11.415], ["Ag", 3.732, 4.164, 12.712], ["Ag", 2.883, 6.988, 12.712], ["Ag", 4.513, 1.285, 12.712], ["Ag", 0.392, 7.849, 14.009], ["Ag", 1.199, 5.048, 14.081], ["Ag", 1.977, 2.284, 14.138], ["Ag", 2.939, 8.89, 14.763], ["Ag", 3.722, 5.92, 15.18], ["Ag", 4.492, 3.149, 15.324], ["Ag", 0.431, 0.587, 15.93], ["Ag", 1.296, 6.872, 16.377], ["Ag", 2.022, 4.066, 16.602], ["Ag", 2.918, 1.416, 17.015], ["Ag", 3.796, 7.834, 17.369], ["Ag", 4.566, 5.016, 17.732], ["Ag", 0.379, 2.315, 18.152], ["Ag", 1.268, 8.739, 18.532], ["Ag", 2.094, 5.949, 18.899], ["Ag", 2.901, 3.216, 19.265], ["Ag", 3.766, 0.464, 19.637], ["Ag", 4.606, 6.884, 19.988], ["Ag", 0.398, 4.14, 20.383], ["Ag", 1.252, 1.382, 20.766], ["Ag", 2.096, 7.8, 21.136], ["Ag", 2.928, 5.052, 21.513], ["Ag", 3.768, 2.298, 21.883]], "upper_crystal": {"fills_the_heights_above_A": 22.066, "vectors_A": [[5.0276, 0.0, 0.0], [0.0, 9.1792, 0.0], [0.8379, -2.7538, 0.3747]], "atoms_A": [["Ag", 2.095, 5.966, 18.881]]}}, "run_times": ["r²SCAN relaxation between two leads, in our DFT code (87 atoms): 150 s on 32 vCPUs (AMD EPYC 9755).", "r²SCAN transmission in our DFT code (129 atoms): 243 s on one H100.", "PBEsol transmission in our DFT code (129 atoms): 224 s on one H100.", "LAK transmission in our DFT code (129 atoms): 390 s on one H100."]}